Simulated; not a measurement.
{"step": "Ga• + H₂ → Ga–H + H", "site": "a dangling bond on Ga, backed by two As and one O", "place": "0.5 Å into the GaAs from interface 2, the lower cation-terminated (001) face of GaAs under Al₂O₃", "stack": "Al₂O₃ on Ga-terminated GaAs(001)", "series": ["a molecule that passivates one dangling bond and frees an H atom (at H121, a dangling bond on Ga, backed by two As and one O) in a stack of Al₂O₃ on Ga-terminated GaAs(001), by the molecule", "the step X• + H₂ → X–H + H (X is the site's own atom), at the dangling bonds in a stack of Al₂O₃ on Ga-terminated GaAs(001)"], "model": "The clean cell has 257 atoms and is 11.3 × 11.3 Å in the plane. It repeats 18 Å of GaAs and 13 Å of amorphous Al₂O₃, with no vacuum. The cell is a periodic stack of 18 Å of GaAs(001), at its own r²SCAN lattice in the plane, and 13 Å of amorphous Al₂O₃, of about 3.2 g/cm³. The channel's two faces have 31 Ga–O and 2 Ga–H bonds. The film has just enough oxygen to close every shell. The learned potentials NEP89 and PET-MAD melted the film and cooled it over about 140 ps, with restraints that kept the faces' chosen bonds, the layers and a small dipole, and kept it from crystallising. It was chosen from several such quenches for a clean gap and a weak field in the channel, in r²SCAN. r²SCAN made and undid 24 defects in it, to let it settle, and relaxed its atoms and its period. A real interface has many local structures, and this is only one model.", "method": "Plane-wave PAW DFT in our DFT code, with waves that fade out about a cutoff of 510 eV and end at 561, the one k-point (¼, ¼, ¼) and 0.01 eV of Gaussian smearing. A model of springs sketched routes for this step, with its possible partners and the sides from which they meet. A learned potential followed those, and proposed 4 routes. The meta-GGA r²SCAN took a single point at each one's top, and relaxed the ends of each, with all atoms free in a fixed lattice. It ran a climbing-image nudged elastic band of five inner images on 2 of them, and the one with about the lowest top is given, with a preference for the named bonds and for low ends. The screened hybrid HSE06 then relaxed that route's ends and band again. The values in the double range-separated hybrid HISS and the long-range corrected hybrid LC-ωPBE are single points on HSE06's structures. The values in r²SCAN+rVV10 and the GGA RPBE are single points on r²SCAN's structures. The periodic images of each stage's fitted dipole are removed by this study's own model of layered dielectrics. Every functional's start, top and end were solved with a search for lower electronic states. This is one step at one site of one model, and another mechanism can be lower. The energies have no vibrations, tunnelling or temperature.", "known_errors": "Against 10 measured activation energies of H₂'s reaction with dangling bonds and of the H's loss, with zero-point terms, HSE06 was 0.35 eV off on average (16% of their size). That missed our marks, but beat predicting no change between like cases. The others' mean misses were: HISS 0.36 eV (17%), r²SCAN 0.39 eV (18%). At the Si and Ge of a channel, its barriers counted from H₂ in the gas were on average 0.33 eV too low (21%), and its energies to free an H atom 0.48 eV too high (18%). Some of the measured barriers count from H₂ dissolved in the oxide, which could move that first error by 0.1 eV (6%) either way. Those are all in Si, SiGe, SiC or SiO₂, and no other material's, passivant's or step's energy was checked. In 162 cases drawn at random, a wider search from another seed found a top over 0.1 eV lower in r²SCAN for 11, by up to 1.05 eV (65% of its barrier). In 124 cases, VASP's r²SCAN barrier on the same structures differed by 0.01 eV on average (0.9%). A site alone was relaxed once from the clean stack's structure, with no search for lower forms. ", "notes": ["In HSE06 and r²SCAN the H that is given off ends bonded to Ga6, and not as a free atom."], "conventions": "The reaction energy is the end's less the start's. Each is this route's own local minimum, with the reactants or the products side by side, and their lowest form can lie well under it. Atoms keep their numbers in the clean stack, but for added ones and the site's own H, which follow those, and z runs across the layers. Each near atom is given in one periodic image, so a bond may cross the cell's edge. An IAO charge is an atom's charge in our DFT code's intrinsic atomic orbitals.", "bonds_in_HSE06": {"broken": ["Ga6–As14", "H258–H259"], "formed": ["Ga1–H258", "Ga6–H259"]}, "barrier_eV": {"HSE06": 0.63, "HISS": 0.65, "LC-ωPBE": 0.65, "r²SCAN": 0.58, "r²SCAN+rVV10": 0.6, "RPBE": 0.71}, "reverse_barrier_eV": {"HSE06": 0.56, "HISS": 0.76, "LC-ωPBE": 1.0, "r²SCAN": 0.5, "r²SCAN+rVV10": 0.49, "RPBE": 0.31}, "reaction_energy_eV": {"HSE06": 0.07, "HISS": -0.11, "LC-ωPBE": -0.35, "r²SCAN": 0.08, "r²SCAN+rVV10": 0.11, "RPBE": 0.4}, "eV over the neutral dangling bond alone and H₂ in the gas": {"start": {"HSE06": 0.34, "HISS": 0.29, "LC-ωPBE": 0.3, "r²SCAN": 0.26, "r²SCAN+rVV10": 0.16, "RPBE": 0.6}, "top": {"HSE06": 0.97, "HISS": 0.94, "LC-ωPBE": 0.95, "r²SCAN": 0.85, "r²SCAN+rVV10": 0.76, "RPBE": 1.31}, "end": {"HSE06": 0.41, "HISS": 0.18, "LC-ωPBE": -0.05, "r²SCAN": 0.34, "r²SCAN+rVV10": 0.26, "RPBE": 1.0}}, "eV over the neutral passivated site alone and a free H atom": {"start": {"HSE06": -0.97, "HISS": -0.89, "LC-ωPBE": -0.77, "r²SCAN": -1.13, "r²SCAN+rVV10": -1.2, "RPBE": -1.03}, "top": {"HSE06": -0.34, "HISS": -0.24, "LC-ωPBE": -0.12, "r²SCAN": -0.55, "r²SCAN+rVV10": -0.6, "RPBE": -0.32}, "end": {"HSE06": -0.9, "HISS": -1.01, "LC-ωPBE": -1.12, "r²SCAN": -1.05, "r²SCAN+rVV10": -1.1, "RPBE": -0.63}}, "reaction_energy_between_the_separated_parts_eV": {"HSE06": 1.31, "HISS": 1.19, "LC-ωPBE": 1.07, "r²SCAN": 1.39, "r²SCAN+rVV10": 1.36, "RPBE": 1.63}, "agreement_of_the_functionals": {"spread_of_the_barrier": "0.13 eV, or 21% of HSE06's barrier", "all_give_the_reaction_energy_one_sign": false}, "paths": {"HSE06": {"distance_along_it_angstrom": [0.0, 0.59, 1.08, 1.7, 2.17, 2.75, 3.36], "uncorrected_energy_eV": [0.0, 0.07, 0.18, 0.34, 0.63, 0.25, 0.07], "lengths_angstrom": {"Ga1–H258": [2.49, 2.31, 2.16, 1.94, 1.65, 1.56, 1.56], "Ga6–As14": [2.53, 2.55, 2.56, 2.57, 2.71, 3.02, 3.22], "Ga6–H259": [2.95, 2.64, 2.38, 2.06, 1.73, 1.58, 1.57], "H258–H259": [0.75, 0.76, 0.77, 0.82, 1.3, 1.99, 2.66]}}, "r²SCAN": {"distance_along_it_angstrom": [0.0, 0.48, 1.09, 1.66, 2.17, 2.76, 3.33], "uncorrected_energy_eV": [0.0, 0.04, 0.19, 0.32, 0.58, 0.23, 0.08], "lengths_angstrom": {"Ga1–H258": [2.48, 2.32, 2.12, 1.95, 1.65, 1.55, 1.55], "Ga6–As14": [2.53, 2.54, 2.55, 2.57, 2.7, 3.0, 3.21], "Ga6–H259": [2.96, 2.7, 2.35, 2.06, 1.72, 1.58, 1.57], "H258–H259": [0.75, 0.76, 0.78, 0.82, 1.31, 2.03, 2.66]}}}, "hydrogen's_vibrations_in_r²SCAN": {"moving_atoms_with_all_others_held": ["H258", "H259"], "harmonic_modes_per_cm": {"start": [314, 399, 457, 461, 501, 4174], "top": ["935i", 527, 607, 699, 1141, 1505], "end": [502, 540, 590, 668, 1825, 1941], "H₂ in the gas": [4437]}, "zero_point_energy_to_add_eV": {"barrier": {"H": -0.113, "D": -0.08}, "top_over_H₂_in_the_gas": {"H": 0.0, "D": 0.0}, "reverse_barrier": {"H": -0.098, "D": -0.07}, "reaction_energy": {"H": -0.015, "D": -0.011}}}, "rates": {"about": "Estimates as (kT/h) exp(−barrier/kT), with any zero-point term above, and with no entropy or tunnelling. They are for atoms that already lie as at that end, so the supply of a reactant isn't in them. A barrier under 0.15 eV has none, nor has a path with no top between its ends, or an end that is held or that lies over a dip. The isotope ratio is from the harmonic partition functions of the modes above. An error of 0.1 eV is a factor of 18 at 125 °C, and of 6 at 400 °C.", "forward at 125 °C": {"log10_per_second": {"HSE06": 6.4, "HISS": 6.1, "LC-ωPBE": 6.1, "r²SCAN": 7.0, "r²SCAN+rVV10": 6.8, "RPBE": 5.4}, "spread_in_decades": 1.6, "rate_over_that_with_D_for_every_moving_H": 4.0}, "forward at 400 °C": {"log10_per_second": {"HSE06": 9.3, "HISS": 9.1, "LC-ωPBE": 9.1, "r²SCAN": 9.7, "r²SCAN+rVV10": 9.5, "RPBE": 8.7}, "spread_in_decades": 1.0, "rate_over_that_with_D_for_every_moving_H": 2.7}, "reverse at 125 °C": {"log10_per_second": {"HSE06": 7.1, "HISS": 4.5, "LC-ωPBE": 1.5, "r²SCAN": 7.8, "r²SCAN+rVV10": 8.0, "RPBE": 10.2}, "spread_in_decades": 8.7, "rate_over_that_with_D_for_every_moving_H": 2.6}, "reverse at 400 °C": {"log10_per_second": {"HSE06": 9.7, "HISS": 8.2, "LC-ωPBE": 6.4, "r²SCAN": 10.1, "r²SCAN+rVV10": 10.2, "RPBE": 11.6}, "spread_in_decades": 5.2, "rate_over_that_with_D_for_every_moving_H": 1.9}}, "electrons_in_HSE06": {"gap of GaAs, eV": 1.25, "start": {"iao_charges": {"H258": 0.0, "H259": 0.02, "Ga1": 0.29}, "hirshfeld_spins": {"Ga1": 0.43, "As16": 0.09, "As9": 0.08}, "localised orbitals over the valence edge of GaAs": [{"eV": 0.32, "spin": "up", "filling": 1.0, "largest_shares": {"Ga1": 0.33, "As16": 0.1, "As9": 0.09, "H258": 0.08}}, {"eV": 1.73, "spin": "down", "filling": 0.0, "largest_shares": {"Ga1": 0.26, "As16": 0.07, "As9": 0.06, "H258": 0.06}}]}, "top": {"iao_charges": {"H258": -0.08, "H259": -0.02, "Ga1": 0.41}, "hirshfeld_spins": {"As14": 0.27, "H259": 0.16, "Ga1": 0.1, "Ga6": 0.08}, "localised orbitals over the valence edge of GaAs": [{"eV": 0.64, "spin": "down", "filling": 0.0, "largest_shares": {"As14": 0.22, "H259": 0.18, "H258": 0.09, "Ga1": 0.06}}]}, "end": {"iao_charges": {"H258": -0.13, "H259": -0.12, "Ga1": 0.4}, "hirshfeld_spins": {"As14": 0.58}, "localised orbitals over the valence edge of GaAs": [{"eV": 1.18, "spin": "down", "filling": 0.0, "largest_shares": {"As14": 0.44, "H259": 0.11}}]}}, "ends_in_HSE06": {"start": [{"atom": "H258", "bonds_angstrom": {"H259": 0.753}}, {"atom": "H259", "bonds_angstrom": {"H258": 0.753}}, {"atom": "Ga1", "bonds_angstrom": {"O117": 1.903, "As16": 2.462, "As9": 2.501}, "bond_angles_degrees": [101.2, 107.7, 113.9]}], "end": [{"atom": "H258", "bonds_angstrom": {"Ga1": 1.557}}, {"atom": "H259", "bonds_angstrom": {"Ga6": 1.573}}, {"atom": "Ga1", "bonds_angstrom": {"H258": 1.557, "O117": 1.896, "As16": 2.434, "As9": 2.471}, "bond_angles_degrees": [102.5, 106.0, 106.5, 112.0, 114.2, 115.7]}]}, "near_atoms_in_HSE06_angstrom": {"start": {"H259": [1.02, 0.67, -0.58], "H258": [0.94, -0.07, -0.67], "Ga6": [-1.81, 0.56, 0.22], "O126": [-1.61, -0.54, -1.38], "As14": [-0.19, 2.13, 1.37], "Ga1": [1.49, -2.33, 0.22], "Al230": [-0.9, 0.27, -2.84], "Ga17": [1.24, 0.79, 2.94], "O120": [-3.02, 1.84, -0.36], "O250": [0.75, 0.79, -3.31], "As9": [2.68, -0.85, 1.85], "O186": [-1.3, 2.13, -2.53], "O122": [3.14, 1.93, 0.17], "O123": [1.51, 2.95, -1.69], "As16": [-0.1, -3.48, 1.7], "O173": [3.29, 0.48, -2.17], "Ga3": [0.93, 3.87, -0.13], "O232": [-0.84, -1.7, -3.46], "Al195": [3.14, 2.22, -1.5], "Al243": [2.28, -0.08, -3.5], "O183": [2.09, -1.81, -3.2], "Al136": [0.48, 2.79, -3.18], "O117": [2.6, -3.65, -0.58], "Al184": [0.62, -2.63, -3.71], "Al238": [2.84, -3.38, -2.35], "O220": [1.09, -4.02, -2.76]}, "top, those over 0.1 Å from the start": {"H259": [0.0, 0.0, 0.0], "H258": [0.7, -1.02, -0.42], "Ga6": [-1.66, 0.47, 0.14], "O126": [-1.78, -0.6, -1.53], "As14": [-0.11, 2.25, 1.46], "Ga1": [1.52, -2.21, 0.37], "Al230": [-0.95, 0.21, -2.91], "O120": [-2.85, 1.85, -0.32], "As9": [2.75, -0.79, 1.94], "O117": [2.55, -3.49, -0.55]}, "end, those over 0.1 Å from the start": {"H259": [-0.27, 0.71, 0.22], "H258": [0.84, -1.43, -0.9], "Ga6": [-1.8, 0.37, 0.07], "O126": [-1.8, -0.65, -1.55], "As14": [0.05, 2.48, 1.65], "Al230": [-0.94, 0.19, -2.91], "Ga17": [1.31, 0.83, 3.04], "O120": [-2.87, 1.85, -0.31]}}, "other_routes_in_r²SCAN": ["Its top lies 0.11 eV over the given one's."], "run_times": ["r²SCAN relaxation in our DFT code (257 atoms): 99 s on 16 vCPUs (AMD EPYC).", "r²SCAN single point with a search for lower states in our DFT code, 5 runs (256 to 258 atoms): 109 to 354 s each on 32 vCPUs (AMD EPYC, Intel Xeon).", "sketches of the reaction's routes from a model of springs: 4 s on 2 vCPUs (AMD EPYC).", "searches for saddles and their ends with a learned potential, and not DFT (258 atoms): 56 s on one shared H100.", "r²SCAN single point in our DFT code, 4 runs (258 atoms): 108 to 124 s each on 16 vCPUs (AMD EPYC).", "r²SCAN relaxation of a reaction's end in our DFT code, 9 runs (256 to 258 atoms): 208 to 505 s each on 16 vCPUs (AMD EPYC, Intel Xeon).", "r²SCAN elastic band in our DFT code, 2 runs (258 atoms): 1,408 to 1,920 s each on 32 vCPUs (AMD EPYC).", "HSE06 relaxation in our DFT code (257 atoms): 25 s on one H200.", "HSE06 single point with a search for lower states in our DFT code, 5 runs (256 to 258 atoms): 46 to 63 s each on one H200.", "HSE06 relaxation of a reaction's end in our DFT code, 3 runs (256 to 258 atoms): 25 to 27 s each on one H200.", "HSE06 elastic band in our DFT code (258 atoms): 288 s on one H200.", "HISS single point with a search for lower states in our DFT code, 5 runs (256 to 258 atoms): 63 to 120 s each on one H200.", "RPBE single point with a search for lower states in our DFT code, 5 runs (256 to 258 atoms): 149 to 375 s each on 32 vCPUs (AMD EPYC, Intel Xeon).", "r²SCAN+rVV10 single point with a search for lower states in our DFT code, 5 runs (256 to 258 atoms): 189 to 244 s each on 32 vCPUs (AMD EPYC, Intel Xeon).", "LC-ωPBE single point with a search for lower states in our DFT code, 5 runs (256 to 258 atoms): 92 to 164 s each on one H200.", "r²SCAN displacements of hydrogen in our DFT code, 3 runs (258 atoms): 881 to 1,618 s each on 16 vCPUs (AMD EPYC, Intel Xeon)."]}